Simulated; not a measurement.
{"formula": "Fe4CoGa", "space_group": "P4/mmm", "property": "magnetic moments under pressure", "method": {"name": "r²SCAN, from cells of slightly less and more volume with the shape and atoms relaxed, at 0 K", "program": "dft", "known_error": "In our tests of r²SCAN on three strongly magnetic metals, the net moment's fall with pressure was within 12% of the measured one in two of them, but three times too small in YFe₂, and in 29 crystals whose d ln m/d ln V was 1 or more, another meta-GGA found no magnetic order in half, and typically differed by a factor of two in the rest."}, "notes": ["The remaining notes are on the crystal's structure and ground state.", "r²SCAN puts the magnetic metals Cr, Fe and Co too low in energy beside many of their compounds, so one that has been made can seem unstable, most of all where that element is among its competing phases.", "r²SCAN can give a metal moments that are too large, or that the real one lacks, and can choose the wrong order."], "values": {"log_moment_slope_with_log_volume": 0.65, "hydrostatic_bulk_modulus_GPa": 163}, "structure": {"cell": {"a": 2.957, "c": 8.177}, "sites": [["Fe", "2g", 0, 0, 0.3301], ["Fe", "2h", 0.5, 0.5, 0.1653], ["Co", "1a", 0, 0, 0], ["Ga", "1d", 0.5, 0.5, 0.5]], "relaxed_in": "r²SCAN", "starting_structure": "a calculated one from the Alexandria database"}, "ground_state": {"method": "r²SCAN", "program": "dft", "energy_above_hull_meV_per_atom": 80, "magnetic_order": "ferromagnetic"}, "notes_on_the_results": {"notes": ["With 2% less and more volume (steps of 0.02 in ln V), and the shape and atoms relaxed, in the same magnetic order, the pressure changes by +3.41 and −3.12 GPa, which is a bulk modulus of 163 GPa. Each 1% of volume changes a by 0.36% and c by 0.29%.", "The integral of the spin density's size, which is 2.31 μB per atom, changes by −1.33% when squeezed and by +1.29% when stretched, so d ln m/d ln V is 0.65. The net moment changes by −0.151 and +0.146 μB per formula unit."]}, "run_times": {"this_property": ["r²SCAN relaxation in a fixed cell, 7 runs (6 atoms, 1,152 k-points, spin-polarised): from 9 s (2 steps) to 16 s (3 steps) on 16 vCPUs (AMD EPYC), summing to 88 s."]}}